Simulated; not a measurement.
{"material": "NiSi₂ on 3C-SiC(110)", "family": "contacts to silicon carbide", "design": {"semiconductor": "3C-SiC", "face": "(110)", "contact": "NiSi2"}, "name": "NiSi₂ on 3C-SiC(110)", "semiconductor": "3C-SiC", "semiconductor_face": "(110)", "contact": "NiSi2", "contact_structure": "fluorite type", "contact_space_group": "Fm-3m", "spin": "none, so any magnetic order is left out", "terminating_element": null, "segregated_element": null, "method": "Periodic cells of alternating semiconductor and contact, each with two interfaces and its own orientation of the contact, which takes the strain. The learned potential PET-MAD chose each cell's endings and arrangement. Our DFT code then relaxed all but the semiconductor's middle in r²SCAN (PAW, 480 eV). A barrier joins r²SCAN's Fermi level to the bulk's HSE06 band edges through the electrostatic potential in that middle, with spin–orbit coupling in the valence edge. It and the interface energy are means of the cell's two interfaces. The interface energy is against the bulk semiconductor and the strained contact, whose strain energy is the learned potential's, at the chemical potentials given, which are in the middle of any range that is left free, and against the pure element for any added atoms. That with no reservoir has each cell at the potentials that favour it least, of those that the two crystals allow. A relaxation has settled once its forces are under 0.12 eV/Å and the next step promises under 0.03 eV, or once they are under 0.35 eV/Å and two steps have gained under 0.03 eV.", "check_against_measurements": {"summary": "This method failed its comparison with measurements on such contacts. Against 8 published barriers of cleanly laid or reacted contacts on bare 6H-SiC, it was 0.39 eV off (root mean square), and 0.18 eV too high on average. Seven more, on oxygen-covered 3C-SiC, were 0.71 eV too low. Over all 15, the difference between two contacts was 0.51 eV off, which is worse than the 0.41 eV of predicting none, and had the right sign in only 12 of 23 pairs that differ by 0.2 eV or more. Most compounds, and interface energies, are unchecked. The calculated gaps are 0.11 to 0.14 eV under the measured ones in Hara's thesis (Kyoto University). So these values are this method's, and aren't known to be a real contact's.", "properties": {}}, "notes": ["with one cell, the barrier is that of the arrangement found, and another search could give a different one", "every interface is clean and at 0 K; the search lets the outer 3 to 4 Å of each crystal mix, which for a reactive metal can take up most or all of the contact, as that may be only 11 Å thick", "the search is short and can miss the lowest arrangement, and the barriers have no image lowering or band bending", "the k-mesh is shifted to leave out the zone's centre, so states at a band's very edge aren't sampled; a negative barrier means that the Fermi level lies in the band, and its size is rough", "VASP supplied the band edges' small steps from the k-mesh to the true extrema, and the spin–orbit shift"], "electron_barrier_eV": 0.36, "hole_barrier_eV": 1.86, "hse06_band_gap_eV": 2.22, "interface_energy_J_per_m2": 1.88, "interface_energy_with_no_reservoir_J_per_m2": 2.3, "values_are": "means over the cells", "cells_without_a_result": 0, "barrier_standard_error_eV": 0.27, "barrier_standard_error_is": "from the 0.27 eV by which such a contact's cells usually scatter", "chemical_potentials_against_the_elements_eV": {"Si": -0.26, "C": -0.45, "Ni": -0.53}, "cells": [{"contact_face": "(110)", "contact_strains_percent": [-1.0, -1.0], "area_angstrom2": 40.2, "formula": "C36Ni16Si60", "electron_barrier_eV": 0.36, "hole_barrier_eV": 1.86, "interface_energy_J_per_m2": 1.88, "k_mesh": [6, 4, 1], "largest_force_eV_per_angstrom": 0.072, "relaxation_settled": true, "thickest_mixed_layer_angstrom": 0.0, "contact_atoms": 40, "contact_atoms_over_3.6_angstrom_from_the_semiconductors": 24, "structure_from_the_learned_potential": {"lattice_angstrom": [[3.079, 4.354, 0.0], [-6.157, 4.354, 0.0], [-1.553, -0.006, 31.518]], "species": ["Ni", "Ni", "Si", "Si", "Si", "Si", "Ni", "Ni", "Si", "Si", "Ni", "Si", "C", "C", "Si", "C", "Si", "C", "Si", "Si", "Si", "C", "C", "Si", "C", "Si", "C", "Si", "C", "Si", "C", "Si", "C", "Si", "C", "Si", "C", "Si", "C", "Si", "C", "Si", "C", "Si", "C", "Si", "C", "Si", "C", "Si", "C", "Si", "C", "Si", "C", "Si", "C", "Si", "C", "Si", "C", "Si", "C", "Si", "C", "Si", "C", "Si", "C", "Si", "C", "C", "C", "Si", "Si", "Si", "C", "Si", "C", "Si", "C", "C", "Si", "Ni", "Si", "Si", "Ni", "Ni", "Si", "Si", "Si", "Si", "Ni", "Ni", "Si", "Si", "Si", "Si", "Ni", "Ni", "Si", "Si", "Si", "Si", "Ni", "Ni", "Si", "Si", "Si", "Si", "Ni", "Ni"], "cartesian_positions_angstrom": [[-0.269, 5.446, -12.092], [-3.275, 7.751, -12.026], [0.578, 3.291, -11.95], [-2.602, 5.558, -11.883], [-1.083, 1.175, -11.862], [-4.027, 3.343, -11.781], [-0.181, 2.189, -10.129], [-2.808, 2.15, -10.099], [-5.615, 4.397, -10.046], [-0.821, 4.506, -9.99], [-3.171, 4.55, -9.965], [-4.6, 6.544, -8.569], [-3.042, 7.622, -8.564], [-0.044, 3.344, -8.475], [-1.549, 6.465, -8.458], [-3.12, 3.25, -8.437], [-1.546, 2.222, -8.287], [-4.628, 5.471, -6.978], [-6.138, 4.339, -6.959], [-3.096, 4.357, -6.948], [0.001, 4.355, -6.922], [-1.545, 5.421, -6.908], [1.553, 5.403, -6.886], [-1.538, 6.53, -5.382], [-3.084, 3.269, -5.394], [-4.617, 6.532, -5.4], [-3.072, 7.618, -5.407], [-1.54, 2.179, -5.365], [0.001, 3.261, -5.393], [-3.079, 4.354, -3.848], [-1.539, 5.442, -3.848], [-6.157, 4.354, -3.848], [-4.618, 5.442, -3.848], [0.0, 4.354, -3.848], [-1.539, 1.088, -3.848], [-1.539, 6.531, -2.309], [-3.079, 3.265, -2.309], [-4.618, 6.531, -2.309], [-3.079, 7.619, -2.309], [-1.539, 2.177, -2.309], [0.0, 3.265, -2.309], [-3.079, 4.354, -0.77], [-1.539, 5.442, -0.77], [-6.157, 4.354, -0.77], [-4.618, 5.442, -0.77], [0.0, 4.354, -0.77], [-1.539, 1.088, -0.77], [-1.539, 6.531, 0.77], [-3.079, 3.265, 0.77], [-4.618, 6.531, 0.77], [-3.079, 7.619, 0.77], [-1.539, 2.177, 0.77], [0.0, 3.265, 0.77], [-3.079, 4.354, 2.309], [-1.539, 5.442, 2.309], [-6.157, 4.354, 2.309], [-4.618, 5.442, 2.309], [0.0, 4.354, 2.309], [-1.539, 1.088, 2.309], [-1.539, 6.531, 3.848], [-3.079, 3.265, 3.848], [-4.618, 6.531, 3.848], [-3.079, 7.619, 3.848], [-1.539, 2.177, 3.848], [0.0, 3.265, 3.848], [-3.079, 4.354, 5.4], [-1.534, 5.441, 5.407], [-6.158, 4.355, 5.366], [-4.618, 5.438, 5.392], [0.001, 4.353, 5.382], [-1.544, 1.091, 5.393], [-3.065, 7.578, 6.885], [-0.006, 3.243, 6.905], [1.54, 2.177, 6.923], [-1.556, 2.177, 6.948], [-1.519, 6.514, 6.96], [-3.087, 3.292, 6.976], [-0.008, 0.043, 8.286], [1.496, 5.423, 8.436], [-0.01, 4.284, 8.458], [-4.663, 5.519, 8.476], [-1.504, 5.439, 8.563], [-3.059, 4.362, 8.568], [-1.641, 2.371, 9.966], [0.71, 2.327, 9.988], [-1.003, 6.567, 10.046], [1.811, 4.323, 10.1], [-4.798, 4.361, 10.122], [0.583, 5.516, 11.782], [-2.628, 7.702, 11.854], [-1.072, 3.374, 11.885], [-4.051, 5.462, 11.952], [-1.746, 5.568, 12.024], [1.263, 3.264, 12.09], [0.482, 2.208, 13.853], [-2.561, 4.412, 13.814], [-1.031, 6.6, 13.854], [2.04, 4.403, 13.869], [-4.886, 4.405, 13.891], [-1.82, 2.218, 13.845], [0.496, 5.492, 15.748], [-2.583, 7.669, 15.767], [-4.123, 5.489, 15.776], [-1.044, 3.312, 15.742], [1.258, 3.305, 15.773], [-1.82, 5.482, 15.746], [-2.6, 4.383, 17.662], [0.514, 2.232, 17.704], [2.046, 4.422, 17.663], [-1.041, 6.58, 17.648], [-1.809, 2.227, 17.627], [-4.901, 4.393, 17.675]]}, "structure_relaxed_in_r2scan": {"lattice_angstrom": [[3.079, 4.354, 0.0], [-6.157, 4.354, 0.0], [-1.528, 0.03, 31.506]], "species": ["Ni", "Ni", "Si", "Si", "Si", "Si", "Ni", "Ni", "Si", "Si", "Ni", "Si", "C", "C", "Si", "C", "Si", "C", "Si", "Si", "Si", "C", "C", "Si", "C", "Si", "C", "Si", "C", "Si", "C", "Si", "C", "Si", "C", "Si", "C", "Si", "C", "Si", "C", "Si", "C", "Si", "C", "Si", "C", "Si", "C", "Si", "C", "Si", "C", "Si", "C", "Si", "C", "Si", "C", "Si", "C", "Si", "C", "Si", "C", "Si", "C", "Si", "C", "Si", "C", "C", "C", "Si", "Si", "Si", "C", "Si", "C", "Si", "C", "C", "Si", "Ni", "Si", "Si", "Ni", "Ni", "Si", "Si", "Si", "Si", "Ni", "Ni", "Si", "Si", "Si", "Si", "Ni", "Ni", "Si", "Si", "Si", "Si", "Ni", "Ni", "Si", "Si", "Si", "Si", "Ni", "Ni"], "cartesian_positions_angstrom": [[-0.281, 5.426, -12.079], [-3.319, 7.694, -11.993], [0.537, 3.274, -11.978], [-2.61, 5.495, -11.914], [-1.089, 1.132, -11.838], [-4.073, 3.315, -11.758], [-0.146, 2.183, -10.111], [-2.798, 2.14, -10.08], [-5.62, 4.376, -10.04], [-0.834, 4.51, -9.989], [-3.176, 4.567, -9.946], [-4.593, 6.552, -8.572], [-3.039, 7.625, -8.549], [-0.043, 3.366, -8.481], [-1.55, 6.466, -8.459], [-3.125, 3.24, -8.429], [-1.536, 2.232, -8.289], [-4.622, 5.476, -6.974], [-6.133, 4.347, -6.957], [-3.092, 4.353, -6.952], [0.004, 4.363, -6.921], [-1.544, 5.42, -6.902], [1.557, 5.411, -6.879], [-1.538, 6.53, -5.385], [-3.083, 3.27, -5.39], [-4.616, 6.536, -5.405], [-3.07, 7.621, -5.402], [-1.537, 2.184, -5.368], [0.002, 3.265, -5.389], [-3.079, 4.354, -3.848], [-1.539, 5.442, -3.848], [-6.157, 4.354, -3.848], [-4.618, 5.442, -3.848], [0.0, 4.354, -3.848], [-1.539, 1.088, -3.848], [-1.539, 6.531, -2.309], [-3.079, 3.265, -2.309], [-4.618, 6.531, -2.309], [-3.079, 7.619, -2.309], [-1.539, 2.177, -2.309], [0.0, 3.265, -2.309], [-3.079, 4.354, -0.77], [-1.539, 5.442, -0.77], [-6.157, 4.354, -0.77], [-4.618, 5.442, -0.77], [0.0, 4.354, -0.77], [-1.539, 1.088, -0.77], [-1.539, 6.531, 0.77], [-3.079, 3.265, 0.77], [-4.618, 6.531, 0.77], [-3.079, 7.619, 0.77], [-1.539, 2.177, 0.77], [0.0, 3.265, 0.77], [-3.079, 4.354, 2.309], [-1.539, 5.442, 2.309], [-6.157, 4.354, 2.309], [-4.618, 5.442, 2.309], [0.0, 4.354, 2.309], [-1.539, 1.088, 2.309], [-1.539, 6.531, 3.848], [-3.079, 3.265, 3.848], [-4.618, 6.531, 3.848], [-3.079, 7.619, 3.848], [-1.539, 2.177, 3.848], [0.0, 3.265, 3.848], [-3.076, 4.36, 5.405], [-1.53, 5.445, 5.402], [-6.155, 4.361, 5.368], [-4.616, 5.443, 5.389], [0.002, 4.354, 5.385], [-1.544, 1.094, 5.39], [-3.06, 7.59, 6.879], [-0.005, 3.245, 6.902], [1.544, 2.188, 6.92], [-1.552, 2.178, 6.952], [-1.515, 6.526, 6.956], [-3.082, 3.301, 6.974], [0.005, 0.058, 8.289], [1.493, 5.42, 8.43], [-0.011, 4.292, 8.46], [-4.659, 5.545, 8.48], [-1.499, 5.451, 8.549], [-3.052, 4.378, 8.571], [-1.634, 2.398, 9.946], [0.708, 2.339, 9.991], [-1.002, 6.558, 10.04], [1.821, 4.324, 10.079], [-4.762, 4.368, 10.111], [0.55, 5.505, 11.761], [-2.624, 7.676, 11.842], [-1.067, 3.334, 11.911], [-4.075, 5.464, 11.976], [-1.774, 5.532, 11.996], [1.263, 3.263, 12.081], [0.474, 2.188, 13.853], [-2.58, 4.378, 13.804], [-1.049, 6.576, 13.84], [2.033, 4.382, 13.88], [-4.9, 4.374, 13.881], [-1.841, 2.187, 13.847], [0.48, 5.465, 15.748], [-2.599, 7.641, 15.762], [-4.139, 5.468, 15.766], [-1.06, 3.291, 15.74], [1.241, 3.278, 15.778], [-1.837, 5.455, 15.732], [-2.602, 4.373, 17.659], [0.501, 2.208, 17.708], [2.033, 4.406, 17.665], [-1.042, 6.567, 17.625], [-1.818, 2.204, 17.628], [-4.917, 4.37, 17.662]]}}], "notes_on_the_results": {"notes": ["the search could add or remove atoms at the chemical potentials given, as if from a reservoir, and the interface energy includes what that gained; had the two crystals been their only source, with pure elements left over, the same cells would give 2.30 J/m², or less if those elements reacted in turn"]}, "run_times": ["structure search with the learned potential PET-MAD (112 atoms): 878 s on 16 vCPUs (AMD EPYC).", "r²SCAN relaxation in our DFT code (112 atoms): 50 s on 16 vCPUs (Intel Xeon).", "r²SCAN single point in our DFT code (112 atoms): 278 s on 16 vCPUs (AMD EPYC)."]}